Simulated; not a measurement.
{"formula": "KAs4O6(N3)", "space_group": "P6/mmm", "property": "Seebeck coefficient against doping and temperature", "of": {"carriers": "holes"}, "method": {"name": "Boltzmann equation at a constant relaxation time, on HSE06's bands with spin–orbit coupling, as our own script fitted them to its levels and r²SCAN's", "program": "The DFT code and BoltzTraP2 26.3.1", "known_error": "In our only tests with gaps over 1 eV in r²SCAN, on three oxides and TiCoSb, whose gaps reach 2.2 eV, it fell short of all 14 measured coefficients, typically by a third. Our checks add no k-points between the lines that a note describes, so a value can occasionally be off by several times what they show, above all where many bands cross near an edge, as in a supercell."}, "notes": ["Each mass is that of one parabolic band with as many holes and the same conductivity or Seebeck coefficient.", "The values without an axis are for grains of all orientations side by side.", "While one sign of carrier conducts, the coefficient depends on how the relaxation time changes with energy, and not on its length. The second set of values has scattering in proportion to the density of states, which in doped crystals missed measurements by more, nearly always falling short, and sometimes had the wrong sign.", "The highest power factor is sought among the dopings of 10¹⁷ to 10²¹ per cm³ that give the coefficient the carriers' own sign, and leave the Fermi level within 0.5 eV of the gap.", "Doping only moves the Fermi level in the static crystal's bands, which is crude at 10²¹ per cm³. Phonon drag and polarons are left out, and whether the crystal can be so doped or so heated isn't calculated.", "The remaining notes are on the crystal's structure and ground state.", "r²SCAN makes azides too stable beside N₂. So an azide can seem stable though the real one would release energy by giving off N₂.", "The gap in r²SCAN is typically 20 to 30% too narrow, by our tests."], "values": {"net_doping_per_cm3": [1e+18, 1e+19, 1e+20, 1e+21], "seebeck_coefficient_microvolt_per_K": {"300 K": [685, 487, 291, 107], "600 K": [745, 546, 348, 150], "900 K": [769, 571, 372, 171]}, "seebeck_coefficient_with_scattering_by_density_of_states_microvolt_per_K": {"300 K": [638, 440, 247, 82], "600 K": [728, 530, 333, 149], "900 K": [777, 579, 381, 191]}, "seebeck_coefficient_by_axis_microvolt_per_K": {"a": {"300 K": [690, 492, 295, 109], "600 K": [747, 549, 350, 151], "900 K": [771, 572, 374, 172]}, "c": {"300 K": [641, 442, 246, 77], "600 K": [714, 516, 318, 127], "900 K": [745, 547, 348, 149]}}, "conductivity_over_relaxation_time_1e18_per_ohm_m_s": {"300 K": [0.013, 0.13, 1.2, 11], "600 K": [0.01, 0.1, 1.0, 8.9], "900 K": [0.0082, 0.082, 0.82, 7.4]}, "conductivity_over_relaxation_time_by_axis_1e18_per_ohm_m_s": {"a": {"300 K": [0.017, 0.17, 1.7, 16], "600 K": [0.014, 0.14, 1.4, 13], "900 K": [0.012, 0.12, 1.1, 10]}, "c": {"300 K": [0.0036, 0.036, 0.34, 2.1], "600 K": [0.0021, 0.021, 0.2, 1.6], "900 K": [0.0015, 0.015, 0.15, 1.2]}}, "fermi_level_below_the_valence_band_top_eV": {"300 K": [-0.14, -0.08, -0.02, 0.07], "600 K": [-0.34, -0.22, -0.1, 0.04], "900 K": [-0.56, -0.38, -0.2, 0.0]}, "conductivity_mass_in_electron_masses": {"300 K": [2.2, 2.2, 2.3, 2.5], "600 K": [2.8, 2.8, 2.8, 3.2], "900 K": [3.4, 3.4, 3.5, 3.8]}, "seebeck_mass_in_electron_masses": {"300 K": [4.4, 4.4, 4.4, 3.9], "600 K": [3.5, 3.5, 3.5, 3.0], "900 K": [2.8, 2.8, 2.8, 2.5]}, "highest_power_factor_over_relaxation_time_1e10_W_per_m_K2_s": {"300 K": 15, "600 K": 21, "900 K": 22}, "doping_at_that_power_factor_per_cm3": {"300 K": 5e+20, "600 K": 7e+20, "900 K": 8e+20}, "seebeck_coefficient_at_that_power_factor_microvolt_per_K": {"300 K": 166, "600 K": 186, "900 K": 195}, "gap_of_these_bands_eV": 4.11}, "structure": {"cell": {"a": 5.237, "c": 9.551}, "sites": [["K", "1a", 0, 0, 0], ["As", "4h", "1/3", "2/3", 0.2714], ["O", "6i", 0.5, 0, 0.1698], ["N", "1b", 0, 0, 0.5], ["N", "2e", 0, 0, 0.3767]], "relaxed_in": "r²SCAN", "starting_structure": "a measured one from the Crystallography Open Database"}, "ground_state": {"method": "r²SCAN", "program": "dft", "energy_above_hull_meV_per_atom": 99, "magnetic_order": "none"}, "notes_on_the_results": {"notes": ["The bands are r²SCAN's, corrected by a fit to HSE06's own levels at 38 k-points. Near the edges the fit misses a point that is left out of it by about 1 meV, on average.", "The bands have a gap of 4.11 eV, against a gap of 3.35 eV in r²SCAN with spin–orbit coupling.", "Within 0.3 eV of their top, the valence bands have maxima at M (3 valleys). Valleys with a barrier of under 15 meV between them count as one. Where two bands cross, the interpolation can make the crossing look like a valley.", "The sums count the calculated bands' states within 1.2 eV of the band edges, with BoltzTraP2's limit on the Fermi function's argument (fd._FD_XMAX) set to 60. For the second set, our script finds the mean squared velocity at each energy in bins of 0.005 meV, on up to eight randomly shifted k-meshes.", "BoltzTraP2 interpolated the bands from 153 k-points that symmetry leaves distinct, and misses further points near the edges by about 1 meV. The crystal's lattice planes lie up to 9.6 Å apart, so each k-point near a band edge was put on a line of 16 across the zone, at right angles to those planes. As a check, the sums were repeated with lines of half as many, and with a Fourier series that is smoother from one line to the next, each time with other random shifts. That changes the given tables of Seebeck coefficients and conductivities by 1% or less, with a coefficient's size taken as at least 86 μV/K and at most 500."]}, "run_times": {"this_property": ["r²SCAN+SOC single point with band energies, 5 runs (14 atoms, 75 k-points): from 5 s (bands at 8 k-points) to 17 s (bands at 72 k-points) on 16 vCPUs, summing to 54 s.", "Gaussian-process model of a hybrid's correction to the bands, 3 runs: 1 s each on 4 vCPUs (Intel Xeon), summing to 3 s.", "HSE06+SOC single point with band energies, 3 runs (14 atoms, 32 k-points, light settings): from 71 s (bands at 9 k-points) to 2.2 min (bands at 12 k-points) on 16 vCPUs, summing to 4.5 min.", "r²SCAN+SOC single point with band energies (14 atoms, 75 k-points, bands at 90 k-points): 61 s on 16 vCPUs (Intel Xeon).", "BoltzTraP2, band interpolation and Boltzmann transport, 3 runs (14 atoms, 8 bands): from 13 s (93 irreducible k-points) to 29 s (153 irreducible k-points) on 4 vCPUs (AMD EPYC), summing to 56 s.", "BoltzTraP2, band interpolation and search for valleys (14 atoms, 8 bands, 69 irreducible k-points): 3 s on 4 vCPUs (AMD EPYC).", "Together these used 1.8 vCPU-hours."]}}